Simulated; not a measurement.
{"formula": "Zr2Ru3Si4", "space_group": "C2/c", "property": "a calculation that gave no result", "of": {"calculation": "a search for hops in a learned potential", "settings": {"ion": "Si", "by": "vacancy"}}, "method": {"name": "a search for hops in a learned potential, for the crystal as relaxed in r²SCAN", "program": "UPET 0.3.1, and the DFT code"}, "structure": {"cell": {"a": 18.973, "b": 5.35, "c": 13.304, "beta": 127.75}, "sites": [["Zr", "8f", 0.0736, 0.127, 0.1486], ["Zr", "8f", 0.1666, 0.3731, 0.8627], ["Ru", "8f", 0.0212, 0.3904, 0.915], ["Ru", "8f", 0.1237, 0.1397, 0.4343], ["Ru", "8f", 0.2379, 0.0897, 0.7205], ["Si", "4e", 0, 0.37, 0.25], ["Si", "4e", 0, 0.8794, 0.25], ["Si", "8f", 0.1132, 0.3598, 0.6051], ["Si", "8f", 0.17, 0.2444, 0.065], ["Si", "8f", 0.2357, 0.1235, 0.3961]], "relaxed_in": "r²SCAN", "starting_structure": "a calculated one from the Materials Project"}, "ground_state": {"method": "r²SCAN", "program": "dft", "energy_above_hull_meV_per_atom": 0, "magnetic_order": "none"}, "notes_on_the_results": {"notes": ["No barrier is given for Si by vacancies, since the lowest path that was found between Si's own sites needs a hop of 2.73 Å, while Ru's lie 2.35 Å from them, so that a cycle of jumps through those, which isn't tried, may be lower. So DFT had no sound path to calculate. The search ran in the learned potential PET-MAD, in a supercell of 108 atoms that repeats every 12.4 Å, with the crystal's lattice held. The vacancy and its saddles were then relaxed again in a cell of 324 atoms (15.1 Å), whose energies are given. The vacancy is lowest at Si4. It is 0.15 eV higher at Si2, 0.35 eV higher at Si1, 0.42 eV higher at Si5 and 0.98 eV higher at Si3. Energies are counted from the vacancy's lowest form. The vacancy's lowest hops are one from Si4 to Si5, of 2.54 Å, with its saddle at 0.89 eV; one from Si4 to Si3, of 2.58 Å, at 1.45 eV; one from Si5 to Si5, of 2.82 Å, at 1.54 eV; one from Si2 to Si1, of 2.62 Å along b, at 1.78 eV; one from Si2 to Si1, of 2.73 Å along b, at 1.84 eV. Of 38 candidate hops, 21 were followed to a saddle, and 1 of those proved to be several hops in a row. As the potential relaxes them, without DFT, the hops that it followed to a saddle cross the crystal along b at 1.84 eV, which fails a check and may be far off. That figure doesn't count as a value. Every barrier, place, length and energy here, but the perfect crystal's, comes from structures that the learned potential relaxed and DFT didn't. Within one search, any second potential only recalculates the energies, with no atom moved, and its figures aren't given here."]}, "run_times": {"this_calculation": ["The learned potential PET-MAD, relaxations and nudged elastic bands for a vacancy's hops (107 atoms, at least 21 paths, minima and saddles relaxed again with 323 atoms): 33 min on 16 vCPUs (Intel Xeon)."]}}